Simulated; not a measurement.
{"series": "Li in the voids of amorphous Ta–N", "what_changes": "the share of N", "about": "These values are gathered from the members' own records, and the series may have further members that aren't given here. A pair of members is compared in the methods that have both. The methods disagree on it if two put it in opposite orders, each by more than any stated margin, and it's otherwise too close to tell if one is within that margin. Signs are counted likewise. A percentage is null where the mean size is within the margin. Agreement between methods doesn't show that they're right.", "quantities": [{"quantity": "the mean solution energy of an extra atom that was put into a void, against its element, in eV", "methods_and_checks": ["Plane-wave PAW DFT, on paths that a learned potential proposed, in cells of 100 to 120 atoms that learned potentials quenched. The other methods are single points on them, and PBEsol's and RPBE's are scaled to their own volumes. This missed its check. It rests on three loose measurements of Cu's activation energy, with a mark of 25% on average. The last probably includes the energy of solution, and our mean top over the element is 58% under it. We found no value that we could use for amorphous Ta–N, Ta–Si–N, Ti–Si–N, W–N or a carbide. In 32 scored cases in metallic glasses the same barrier was on average 53% off, and too low in all. So these single hops' barriers and rates shouldn't be taken for those of long-range diffusion. No solution energy was checked. Sites differ, so in nitrides and carbides a case's mean solution energy has a standard error of about 0.24 eV (34% of its typical size), and its mean barrier one of 0.23 eV (18%). In other hosts those are 0.16 eV (26%) and 0.18 eV (16%)."], "members": [{"member": "amorphous Ta₄N", "note": "Its record has doubts on 2 of 6 places.", "r²SCAN": 0.34, "PBEsol": 0.29, "RPBE": 0.39}, {"member": "amorphous Ta₂N", "note": "Its record has doubts on 3 of 6 places.", "r²SCAN": -0.24, "PBEsol": -0.29, "RPBE": -0.16}, {"member": "amorphous TaN", "note": "Its record has doubts on 5 of 6 places.", "r²SCAN": -0.72, "PBEsol": -0.81, "RPBE": -0.56}, {"member": "amorphous Ta₄N₅", "note": "Its record has doubts on 2 of 6 places.", "r²SCAN": -0.99, "PBEsol": -1.18, "RPBE": -0.79}], "agreement": {"margin": 0.05, "all methods": {"on_each_member's_sign": {"agree": 4, "disagree": 0}, "on_each_pair's_order": {"agree": 6, "disagree": 0}}, "PBEsol against r²SCAN": {"on_each_member's_sign": {"agree": 4, "disagree": 0}, "on_each_pair's_order": {"agree": 6, "disagree": 0}, "mean_difference": -0.095, "mean_absolute_difference_as_percent_of_the_mean_size": 16.6, "mean_absolute_difference_in_changes_between_members_as_percent_of_their_mean_size": 10.3}, "RPBE against r²SCAN": {"on_each_member's_sign": {"agree": 4, "disagree": 0}, "on_each_pair's_order": {"agree": 6, "disagree": 0}, "mean_difference": 0.122, "mean_absolute_difference_as_percent_of_the_mean_size": 21.4, "mean_absolute_difference_in_changes_between_members_as_percent_of_their_mean_size": 11.9}}}, {"quantity": "the mean barrier of the lowest single hop that was found from where it came to rest, in eV", "methods_and_checks": ["Plane-wave PAW DFT, on paths that a learned potential proposed, in cells of 100 to 120 atoms that learned potentials quenched. The other methods are single points on them, and PBEsol's and RPBE's are scaled to their own volumes. This missed its check. It rests on three loose measurements of Cu's activation energy, with a mark of 25% on average. The last probably includes the energy of solution, and our mean top over the element is 58% under it. We found no value that we could use for amorphous Ta–N, Ta–Si–N, Ti–Si–N, W–N or a carbide. In 32 scored cases in metallic glasses the same barrier was on average 53% off, and too low in all. So these single hops' barriers and rates shouldn't be taken for those of long-range diffusion. No solution energy was checked. Sites differ, so in nitrides and carbides a case's mean solution energy has a standard error of about 0.24 eV (34% of its typical size), and its mean barrier one of 0.23 eV (18%). In other hosts those are 0.16 eV (26%) and 0.18 eV (16%)."], "members": [{"member": "amorphous Ta₄N", "note": "Its record has doubts on 2 of 6 places.", "r²SCAN": 1.79, "PBEsol": 1.79, "RPBE": 1.65}, {"member": "amorphous Ta₂N", "note": "Its record has doubts on 3 of 6 places.", "r²SCAN": 1.18, "PBEsol": 1.18, "RPBE": 1.07}, {"member": "amorphous TaN", "note": "Its record has doubts on 5 of 6 places.", "PBEsol": 1.48, "RPBE": 1.38}, {"member": "amorphous Ta₄N₅", "note": "Its record has doubts on 2 of 6 places.", "r²SCAN": 1.09, "PBEsol": 1.11, "RPBE": 1.01}]}, {"quantity": "the mean energy at that hop's top, against the guest's element, in eV", "methods_and_checks": ["Plane-wave PAW DFT, on paths that a learned potential proposed, in cells of 100 to 120 atoms that learned potentials quenched. The other methods are single points on them, and PBEsol's and RPBE's are scaled to their own volumes. This missed its check. It rests on three loose measurements of Cu's activation energy, with a mark of 25% on average. The last probably includes the energy of solution, and our mean top over the element is 58% under it. We found no value that we could use for amorphous Ta–N, Ta–Si–N, Ti–Si–N, W–N or a carbide. In 32 scored cases in metallic glasses the same barrier was on average 53% off, and too low in all. So these single hops' barriers and rates shouldn't be taken for those of long-range diffusion. No solution energy was checked. Sites differ, so in nitrides and carbides a case's mean solution energy has a standard error of about 0.24 eV (34% of its typical size), and its mean barrier one of 0.23 eV (18%). In other hosts those are 0.16 eV (26%) and 0.18 eV (16%)."], "members": [{"member": "amorphous Ta₄N", "note": "Its record has doubts on 2 of 6 places.", "r²SCAN": 2.13, "PBEsol": 2.09, "RPBE": 2.03}, {"member": "amorphous Ta₂N", "note": "Its record has doubts on 3 of 6 places.", "r²SCAN": 0.94, "PBEsol": 0.88, "RPBE": 0.91}, {"member": "amorphous TaN", "note": "Its record has doubts on 5 of 6 places.", "PBEsol": 0.67, "RPBE": 0.81}, {"member": "amorphous Ta₄N₅", "note": "Its record has doubts on 2 of 6 places.", "r²SCAN": 0.1, "PBEsol": -0.07, "RPBE": 0.23}]}]}